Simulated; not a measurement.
{"formula": "Y2Ni2Al3", "space_group": "C2/m", "property": "plasma frequency and Fermi velocity", "method": {"name": "r²SCAN", "program": "The DFT code and BoltzTraP2 26.3.1", "known_error": "In our tests on 28 metals, its plasma frequencies missed the measured ones by 13% in the median and were mostly too high, most of all in the magnets Fe and FeSn, at 1.7 and 2.6 times the measured."}, "notes": ["BoltzTraP2 interpolated the bands from 448 irreducible k-points. The sums over the Fermi surface are at 300 K, without spin–orbit coupling. The plasma frequency is Drude's, unscreened. All electrons are taken to have one mean free path λ, which isn't calculated. Correlations that make electrons heavier are left out.", "These are the figures of the magnetic order that is given, and can change much with that order."], "caution": "The crystal's structure or ground state is in some doubt; see the notes after the results.", "values": {"plasma_frequency_eV": 3.77, "rms_fermi_velocity_1e5_m_per_s": 4.0, "resistivity_times_mean_free_path_1e-16_ohm_m2": 15.8, "lowest_plasma_frequency_eV": 2.94, "highest_plasma_frequency_eV": 4.51, "resistivity_times_mean_free_path_along_best_axis_1e-16_ohm_m2": 12.1, "resistivity_times_mean_free_path_along_worst_axis_1e-16_ohm_m2": 21.8, "spin_polarisation_of_current_percent": 6}, "structure": {"cell": {"a": 10.239, "b": 4.027, "c": 6.876, "beta": 117.53}, "sites": [["Y", "4i", 0.3605, 0, 0.2228], ["Ni", "4i", 0.3672, 0, 0.7933], ["Al", "2a", 0, 0, 0], ["Al", "4i", 0.1461, 0, 0.4388]], "relaxed_in": "r²SCAN", "starting_structure": "a calculated one from the Alexandria database"}, "ground_state": {"method": "r²SCAN", "program": "dft", "energy_above_hull_meV_per_atom": 34, "magnetic_order": "ferromagnetic", "kind_of_order_is_decided_in_this_method": false}, "notes_on_the_results": {"notes": ["The plasma frequency is 4.51 eV along b, 3.69 at 5° from a and 2.94 at 5° from the normal to the ab plane, with a root mean square of 3.77.", "The resistivity times λ is 12.1 × 10⁻¹⁶ Ω m² along b, 16.4 along a and 21.8 normal to the ab plane, with a harmonic mean of 15.8.", "The mean plasma frequency is 2.75 eV for the majority spin and 2.58 eV for the minority spin, which add in squares. In these sums the two spins have 0.34 and 0.27 states per eV and atom, with root-mean-square velocities of 3.91 and 4.12 × 10⁵ m/s. With one relaxation time, the current's spin polarisation is 6%, in favour of the majority spin.", "The remaining notes are on the crystal's structure and ground state.", "The magnetic order is undecided, since the lowest states are too close to rank with confidence. DFT often gives a metal weak moments that the real one lacks, so this one's may not be real."]}, "run_times": {"this_property": ["r²SCAN single point with band energies, 3 runs (7 atoms, 720 k-points, spin-polarised): from 17 s (bands at 186 k-points) to 19 s (bands at 448 k-points) on 16 vCPUs (AMD EPYC), summing to 54 s.", "BoltzTraP2, band interpolation and Boltzmann transport, 2 runs (7 atoms): 8 s (9 bands, 186 irreducible k-points) and 9 s (10 bands, 448 irreducible k-points) on 4 vCPUs (Intel Xeon).", "Together these used 16 vCPU-minutes."]}}